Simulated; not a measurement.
{"formula": "CuAl2", "space_group": "I4/mcm", "property": "lattice thermal conductivity", "of": {"temperature_K": 600}, "method": {"name": "the phonons' Boltzmann equation with three-phonon, four-phonon and isotope scattering but none by electrons, and wave-like tunnelling between branches, on forces from r²SCAN", "program": "The DFT code, phono3py 4.13 and FourPhonon 1.3, with our own scripts for the force constants", "known_error": "In our test on six metals, against the lattice's part in published calculations that have the electrons' scattering, three came within 15% and three were about 2 to 4 times too high, and four carbides and nitrides that we checked for their high values were 4 to 9 times too high."}, "notes": ["The conductivity is a mean over directions, for the perfect lattice as it is at 0 K, whether or not that survives to this temperature.", "The force constants were fitted to the forces in 108 randomly displaced supercells, without the long-range forces of Born charges, which need a gap.", "In r²SCAN the crystal has no gap, or one of under 0.1 eV. Heat that electrons carry, which is most of a good metal's, is left out, and so is their scattering of phonons. In our test, InAs, InSb and black phosphorus, whose calculated gaps are under 0.1 eV, came within 13% of their measured conductivities. Cu, TiC and θ-TaN came within 15% of the lattice's part in published calculations that have that scattering, but W was 4 times as high. Al was about 2 to 3.5 times as high as published even without it.", "The strongest bonds set the cubic forces' share, which says little of a loosely held atom.", "The carriers' medians are weighted by the heat that each mode carries, and that of the free path needn't be the product of the other two. These medians follow whichever modes still carry the heat, so more scattering can raise them.", "Branches are counted from the lowest at each wavevector.", "The phonons' mesh has 2,106 wavevectors, and a listed mode's share of the heat is that of all its equivalent wavevectors together. The modes nearest Γ also stand for the longer waves that the mesh misses, so their shares, and those of the lowest frequencies, depend on the mesh.", "Tunnelling between branches is in the conductivity, and is left out of the shares of the heat and of the medians. Tunnelling isn't calculated again for any figure in grains, with one isotope or without four-phonon scattering.", "The grains' walls are taken to scatter every phonon.", "The heat capacity and the diffusivity too are the vibrations' alone.", "The supercells' electrons are smeared by 0.2 eV, which weakens any anomaly that comes from the Fermi surface.", "Wavevectors q are in the reciprocal axes of the conventional cell.", "The remaining notes are on the crystal's structure and ground state.", "A real form can lie above another if it is made at high pressure or temperature. DFT can also misrank two forms, as r²SCAN puts rutile above anatase, and hcp Co above bcc."], "caution": "Some of these results are doubtful; see the notes after them.", "values": {"conductivity_W_per_m_K": 2.8, "conductivity_by_axis_W_per_m_K": {"a": 2.6, "b": 2.6, "c": 3.1}, "isotopically_pure_conductivity_W_per_m_K": 2.8, "conductivity_in_100_nm_grains_W_per_m_K": 2.2, "lattice_thermal_diffusivity_mm2_per_s": 0.99, "isochoric_heat_capacity_MJ_per_m3_K": 2.81, "heat_carriers": {"median_free_path_nm": 10, "median_speed_km_per_s": 3.1, "median_lifetime_ps": 3.0, "percent_of_heat_capacity_that_carries_half_the_heat": 0.9}, "frequency_below_which_heat_is_carried_cm-1": {"50%": 72, "90%": 196}, "percent_of_heat_by_frequency_cm-1": {"0 to 25": 4, "25 to 50": 31, "50 to 75": 16, "75 to 100": 16, "100 to 125": 9, "125 to 150": 5, "150 to 175": 5, "175 to 200": 4, "200 to 225": 2, "225 to 250": 4, "over 250": 3}, "percent_of_heat_by_branch": {"1": 19, "2": 25, "3": 34, "4": 2, "5": 2, "6": 2, "7 to 18": 16}, "modes_that_carry_the_most_heat": [{"branch": 3, "at": "q = (1/9, 0, 0)", "equivalent_wavevectors": 4, "frequency_cm-1": 39, "speed_km_per_s": 6.2, "lifetime_ps": 31, "percent_of_heat": 8.5}, {"branch": 3, "at": "q = (1/9, 0, 1/13)", "equivalent_wavevectors": 8, "frequency_cm-1": 49, "speed_km_per_s": 5.9, "lifetime_ps": 10, "percent_of_heat": 4.2}, {"branch": 3, "at": "q = (0, 0, 1/13)", "equivalent_wavevectors": 2, "frequency_cm-1": 35, "speed_km_per_s": 6.6, "lifetime_ps": 22, "percent_of_heat": 2.8}, {"branch": 2, "at": "q = (1/9, 0, 1/13)", "equivalent_wavevectors": 8, "frequency_cm-1": 29, "speed_km_per_s": 3.5, "lifetime_ps": 19, "percent_of_heat": 2.6}, {"branch": 3, "at": "q = (1/9, 1/9, 0)", "equivalent_wavevectors": 4, "frequency_cm-1": 55, "speed_km_per_s": 6.1, "lifetime_ps": 9.8, "percent_of_heat": 2.2}, {"branch": 3, "at": "q = (1/9, 1/9, 1/13)", "equivalent_wavevectors": 8, "frequency_cm-1": 62, "speed_km_per_s": 5.8, "lifetime_ps": 6.2, "percent_of_heat": 2.2}, {"branch": 2, "at": "q = (1/9, 0, 0)", "equivalent_wavevectors": 4, "frequency_cm-1": 21, "speed_km_per_s": 3.3, "lifetime_ps": 23, "percent_of_heat": 1.8}, {"branch": 3, "at": "q = (2/9, 1/9, 1/13)", "equivalent_wavevectors": 16, "frequency_cm-1": 88, "speed_km_per_s": 5.4, "lifetime_ps": 3.0, "percent_of_heat": 1.5}], "heat_capacity_weighted_anharmonic_linewidth_percent_of_frequency": 5.0, "cubic_forces_at_classical_thermal_displacements_percent_of_harmonic": 30, "four_phonon_percent_of_heat_carrying_phonons_scattering": 13, "tunnelling_percent_of_conductivity": 10}, "structure": {"cell": {"a": 5.997, "c": 4.805}, "sites": [["Cu", "4a", 0, 0, 0.25], ["Al", "8h", 0.1593, 0.6593, 0]], "relaxed_in": "r²SCAN", "starting_structure": "a measured one from the Crystallography Open Database"}, "ground_state": {"method": "r²SCAN", "program": "dft", "energy_above_hull_meV_per_atom": 52, "magnetic_order": "none"}, "notes_on_the_results": {"notes": ["The conductivity would be 15% higher without four-phonon scattering, and 1% lower in the relaxation-time approximation.", "Our own correction for the longest sound waves, which phono3py's mesh samples poorly, gives 11% of the conductivity.", "At 600 K its phonons are strongly damped. Heat then also shifts their frequencies, which is left out, and can change the value by a third or more.", "A separate calculation of its harmonic spectrum, by frozen waves, found no imaginary mode at its own wavevectors.", "The remaining notes are on the crystal's structure and ground state.", "The crystal lies 52 meV per atom above another structure of this formula, one from the Materials Project in space group Fm-3m."]}, "run_times": {"this_property": ["Drawing of randomly displaced supercells: 1 s on 4 vCPUs (AMD EPYC).", "r²SCAN single point, 112 runs: from 10 s (18 atoms, 75 k-points) to 76 s (30 atoms, 105 k-points) on 16 vCPUs, summing to 50 min.", "phono3py and FourPhonon, phonon Boltzmann transport with three-phonon scattering and randomly sampled four-phonon processes, after a fit of force constants to given forces (6 atoms, 2,106 three-phonon q-points): 2.5 min on 16 vCPUs (AMD EPYC).", "Together these used 14 vCPU-hours."]}}